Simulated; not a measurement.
{"formula": "Y6AlBi2", "space_group": "P-62m", "property": "a calculation that gave no result", "of": {"calculation": "magnetocrystalline anisotropy", "settings": {"functional": "r2SCAN", "self-consistent": false}}, "method": {"name": "magnetocrystalline anisotropy, for the crystal as relaxed in r²SCAN+rVV10", "program": "dft"}, "notes": ["The remaining notes are on the crystal's structure and ground state.", "r²SCAN+rVV10 can give a metal moments that are too large, or that the real one lacks, and can choose the wrong order."], "structure": {"cell": {"a": 8.225, "c": 4.462}, "sites": [["Y", "3f", 0.4046, 0, 0], ["Y", "3g", 0.7578, 0, 0.5], ["Al", "1a", 0, 0, 0], ["Bi", "2d", "1/3", "2/3", 0.5]], "relaxed_in": "r²SCAN+rVV10", "starting_structure": "a calculated one from the Alexandria database"}, "ground_state": {"method": "r²SCAN+rVV10", "program": "dft", "energy_above_hull_meV_per_atom": 0, "magnetic_order": "ferromagnetic"}, "notes_on_the_results": {"notes": ["The anisotropy is not settled, since the spins' response to spin–orbit coupling could not be solved."]}, "run_times": {"this_calculation": ["r²SCAN single point with force-theorem magnetic anisotropy, stopped by an error (9 atoms, 225 k-points, spin-polarised): 62 s on 16 vCPUs (AMD EPYC)."]}}